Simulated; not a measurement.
{"series": "dissociative adsorption, as the strain changes (reaction: SiH₃CH₃(g) → SiH₂CH₃* + H*; crystal: Si₀.₂₅Ge₀.₇₅; face: (001)-2×1; cover of the other sites: none; at the two atoms of one dimer (bare Si and bare Si))", "what_changes": "the strain", "about": "These values are gathered from the members' own records, and the series may have further members that aren't given here. A pair of members is compared in the methods that have both. The methods disagree on it if two put it in opposite orders, each by more than any stated margin, and it's otherwise too close to tell if one is within that margin. Signs are counted likewise. A percentage is null where the mean size is within the margin. Agreement between methods doesn't show that they're right.", "quantities": [{"quantity": "the barrier from the lowest earlier minimum on the surface to the saddle, in eV", "methods_and_checks": ["Plane-wave PAW DFT on slabs in the DFT code, with no zero-point terms. A learned potential proposed the structures, r²SCAN+rVV10 converged them, and any other method is a single point on those. This sort of step missed our check against measurements. Against 3 measured activation energies of hydrides' and HCl's sticking on Si(001) and Ge(001), with zero-point terms added and the lowest of our mechanisms for each, r²SCAN+rVV10 was off by 0.33 eV on average (98% of their mean size), and too low in each. On the same structures the error was 0.26 eV (77%) in HSE06-D3(BJ), 0.21 eV (62%) in rev-vdW-DF2, 0.19 eV (57%) in RPBE. An apparent activation energy of sticking is only a rough measure of the saddle's energy from the gas. RPBE has no dispersion term, so can put a state that dispersion binds, as it does a large adsorbed molecule, far too high. The methods' agreement is therefore also counted without it."], "members": [{"member": "that of growth on Si", "note": "Its own record lists a doubt.", "r²SCAN+rVV10": 0.31, "HSE06-D3(BJ)": 0.35, "rev-vdW-DF2": 0.39, "RPBE": 0.39}, {"member": "none", "note": "Its own record lists a doubt.", "r²SCAN+rVV10": 0.29, "HSE06-D3(BJ)": 0.33, "rev-vdW-DF2": 0.36, "RPBE": 0.18}], "agreement": {"margin": 0.03, "all methods but RPBE": {"on_each_member's_sign": {"agree": 2, "disagree": 0}, "on_each_pair's_order": {"agree": 0, "disagree": 0, "too_close_to_tell": 1}}, "all methods": {"on_each_member's_sign": {"agree": 2, "disagree": 0}, "on_each_pair's_order": {"agree": 0, "disagree": 0, "too_close_to_tell": 1}}, "HSE06-D3(BJ) against r²SCAN+rVV10": {"on_each_member's_sign": {"agree": 2, "disagree": 0}, "on_each_pair's_order": {"agree": 0, "disagree": 0, "too_close_to_tell": 1}, "mean_difference": 0.04, "mean_absolute_difference_as_percent_of_the_mean_size": 13.3, "mean_absolute_difference_in_changes_between_members_as_percent_of_their_mean_size": null}, "rev-vdW-DF2 against r²SCAN+rVV10": {"on_each_member's_sign": {"agree": 2, "disagree": 0}, "on_each_pair's_order": {"agree": 0, "disagree": 0, "too_close_to_tell": 1}, "mean_difference": 0.075, "mean_absolute_difference_as_percent_of_the_mean_size": 25.0, "mean_absolute_difference_in_changes_between_members_as_percent_of_their_mean_size": null}, "RPBE against r²SCAN+rVV10": {"on_each_member's_sign": {"agree": 2, "disagree": 0}, "on_each_pair's_order": {"agree": 0, "disagree": 0, "too_close_to_tell": 1}, "mean_difference": -0.015, "mean_absolute_difference_as_percent_of_the_mean_size": 31.7, "mean_absolute_difference_in_changes_between_members_as_percent_of_their_mean_size": null}}}, {"quantity": "the largest rise on the whole way from the reactants to the products, any desorption included, in eV", "methods_and_checks": ["Plane-wave PAW DFT on slabs in the DFT code, with no zero-point terms. A learned potential proposed the structures, r²SCAN+rVV10 converged them, and any other method is a single point on those. This sort of step missed our check against measurements. Against 3 measured activation energies of hydrides' and HCl's sticking on Si(001) and Ge(001), with zero-point terms added and the lowest of our mechanisms for each, r²SCAN+rVV10 was off by 0.33 eV on average (98% of their mean size), and too low in each. On the same structures the error was 0.26 eV (77%) in HSE06-D3(BJ), 0.21 eV (62%) in rev-vdW-DF2, 0.19 eV (57%) in RPBE. An apparent activation energy of sticking is only a rough measure of the saddle's energy from the gas. RPBE has no dispersion term, so can put a state that dispersion binds, as it does a large adsorbed molecule, far too high. The methods' agreement is therefore also counted without it."], "members": [{"member": "that of growth on Si", "note": "Its own record lists a doubt.", "r²SCAN+rVV10": 0.31, "HSE06-D3(BJ)": 0.35, "rev-vdW-DF2": 0.39, "RPBE": 0.42}, {"member": "none", "note": "Its own record lists a doubt.", "r²SCAN+rVV10": 0.29, "HSE06-D3(BJ)": 0.33, "rev-vdW-DF2": 0.36, "RPBE": 0.35}], "agreement": {"margin": 0.03, "all methods but RPBE": {"on_each_member's_sign": {"agree": 2, "disagree": 0}, "on_each_pair's_order": {"agree": 0, "disagree": 0, "too_close_to_tell": 1}}, "all methods": {"on_each_member's_sign": {"agree": 2, "disagree": 0}, "on_each_pair's_order": {"agree": 0, "disagree": 0, "too_close_to_tell": 1}}, "HSE06-D3(BJ) against r²SCAN+rVV10": {"on_each_member's_sign": {"agree": 2, "disagree": 0}, "on_each_pair's_order": {"agree": 0, "disagree": 0, "too_close_to_tell": 1}, "mean_difference": 0.04, "mean_absolute_difference_as_percent_of_the_mean_size": 13.3, "mean_absolute_difference_in_changes_between_members_as_percent_of_their_mean_size": null}, "rev-vdW-DF2 against r²SCAN+rVV10": {"on_each_member's_sign": {"agree": 2, "disagree": 0}, "on_each_pair's_order": {"agree": 0, "disagree": 0, "too_close_to_tell": 1}, "mean_difference": 0.075, "mean_absolute_difference_as_percent_of_the_mean_size": 25.0, "mean_absolute_difference_in_changes_between_members_as_percent_of_their_mean_size": null}, "RPBE against r²SCAN+rVV10": {"on_each_member's_sign": {"agree": 2, "disagree": 0}, "on_each_pair's_order": {"agree": 0, "disagree": 0, "too_close_to_tell": 1}, "mean_difference": 0.085, "mean_absolute_difference_as_percent_of_the_mean_size": 28.3, "mean_absolute_difference_in_changes_between_members_as_percent_of_their_mean_size": null}}}, {"quantity": "the saddle's energy from the gas, in eV", "methods_and_checks": ["Plane-wave PAW DFT on slabs in the DFT code, with no zero-point terms. A learned potential proposed the structures, r²SCAN+rVV10 converged them, and any other method is a single point on those. This sort of step missed our check against measurements. Against 3 measured activation energies of hydrides' and HCl's sticking on Si(001) and Ge(001), with zero-point terms added and the lowest of our mechanisms for each, r²SCAN+rVV10 was off by 0.33 eV on average (98% of their mean size), and too low in each. On the same structures the error was 0.26 eV (77%) in HSE06-D3(BJ), 0.21 eV (62%) in rev-vdW-DF2, 0.19 eV (57%) in RPBE. An apparent activation energy of sticking is only a rough measure of the saddle's energy from the gas. RPBE has no dispersion term, so can put a state that dispersion binds, as it does a large adsorbed molecule, far too high. The methods' agreement is therefore also counted without it."], "members": [{"member": "that of growth on Si", "note": "Its own record lists a doubt.", "r²SCAN+rVV10": -0.21, "HSE06-D3(BJ)": -0.28, "rev-vdW-DF2": -0.04, "RPBE": 0.42}, {"member": "none", "note": "Its own record lists a doubt.", "r²SCAN+rVV10": -0.26, "HSE06-D3(BJ)": -0.32, "rev-vdW-DF2": -0.09, "RPBE": 0.35}], "agreement": {"margin": 0.03, "all methods but RPBE": {"on_each_member's_sign": {"agree": 2, "disagree": 0}, "on_each_pair's_order": {"agree": 1, "disagree": 0}}, "all methods": {"on_each_member's_sign": {"agree": 0, "disagree": 2}, "on_each_pair's_order": {"agree": 1, "disagree": 0}}, "HSE06-D3(BJ) against r²SCAN+rVV10": {"on_each_member's_sign": {"agree": 2, "disagree": 0}, "on_each_pair's_order": {"agree": 1, "disagree": 0}, "mean_difference": -0.065, "mean_absolute_difference_as_percent_of_the_mean_size": 27.7, "mean_absolute_difference_in_changes_between_members_as_percent_of_their_mean_size": 20.0}, "rev-vdW-DF2 against r²SCAN+rVV10": {"on_each_member's_sign": {"agree": 2, "disagree": 0}, "on_each_pair's_order": {"agree": 1, "disagree": 0}, "mean_difference": 0.17, "mean_absolute_difference_as_percent_of_the_mean_size": 72.3, "mean_absolute_difference_in_changes_between_members_as_percent_of_their_mean_size": 0.0}, "RPBE against r²SCAN+rVV10": {"on_each_member's_sign": {"agree": 0, "disagree": 2}, "on_each_pair's_order": {"agree": 1, "disagree": 0}, "mean_difference": 0.62, "mean_absolute_difference_as_percent_of_the_mean_size": 263.8, "mean_absolute_difference_in_changes_between_members_as_percent_of_their_mean_size": 40.0}}}, {"quantity": "the adsorption energy, in eV", "methods_and_checks": ["Plane-wave PAW DFT on slabs in the DFT code, with no zero-point terms. A learned potential proposed the structures, r²SCAN+rVV10 converged them, and any other method is a single point on those. This sort of step missed our check against measurements. Against 3 measured activation energies of hydrides' and HCl's sticking on Si(001) and Ge(001), with zero-point terms added and the lowest of our mechanisms for each, r²SCAN+rVV10 was off by 0.33 eV on average (98% of their mean size), and too low in each. On the same structures the error was 0.26 eV (77%) in HSE06-D3(BJ), 0.21 eV (62%) in rev-vdW-DF2, 0.19 eV (57%) in RPBE. An apparent activation energy of sticking is only a rough measure of the saddle's energy from the gas. RPBE has no dispersion term, so can put a state that dispersion binds, as it does a large adsorbed molecule, far too high. The methods' agreement is therefore also counted without it."], "members": [{"member": "that of growth on Si", "note": "Its own record lists a doubt.", "r²SCAN+rVV10": -0.52, "HSE06-D3(BJ)": -0.63, "rev-vdW-DF2": -0.42, "RPBE": 0.04}, {"member": "none", "note": "Its own record lists a doubt.", "r²SCAN+rVV10": -0.54, "HSE06-D3(BJ)": -0.65, "rev-vdW-DF2": -0.45, "RPBE": 0.17}], "agreement": {"margin": 0.03, "all methods but RPBE": {"on_each_member's_sign": {"agree": 2, "disagree": 0}, "on_each_pair's_order": {"agree": 0, "disagree": 0, "too_close_to_tell": 1}}, "all methods": {"on_each_member's_sign": {"agree": 0, "disagree": 2}, "on_each_pair's_order": {"agree": 0, "disagree": 0, "too_close_to_tell": 1}}, "HSE06-D3(BJ) against r²SCAN+rVV10": {"on_each_member's_sign": {"agree": 2, "disagree": 0}, "on_each_pair's_order": {"agree": 0, "disagree": 0, "too_close_to_tell": 1}, "mean_difference": -0.11, "mean_absolute_difference_as_percent_of_the_mean_size": 20.8, "mean_absolute_difference_in_changes_between_members_as_percent_of_their_mean_size": null}, "rev-vdW-DF2 against r²SCAN+rVV10": {"on_each_member's_sign": {"agree": 2, "disagree": 0}, "on_each_pair's_order": {"agree": 0, "disagree": 0, "too_close_to_tell": 1}, "mean_difference": 0.095, "mean_absolute_difference_as_percent_of_the_mean_size": 17.9, "mean_absolute_difference_in_changes_between_members_as_percent_of_their_mean_size": null}, "RPBE against r²SCAN+rVV10": {"on_each_member's_sign": {"agree": 0, "disagree": 2}, "on_each_pair's_order": {"agree": 0, "disagree": 0, "too_close_to_tell": 1}, "mean_difference": 0.635, "mean_absolute_difference_as_percent_of_the_mean_size": 119.8, "mean_absolute_difference_in_changes_between_members_as_percent_of_their_mean_size": null}}}, {"quantity": "the reaction energy, in eV", "methods_and_checks": ["Plane-wave PAW DFT on slabs in the DFT code, with no zero-point terms. A learned potential proposed the structures, r²SCAN+rVV10 converged them, and any other method is a single point on those. This sort of step missed our check against measurements. Against 3 measured activation energies of hydrides' and HCl's sticking on Si(001) and Ge(001), with zero-point terms added and the lowest of our mechanisms for each, r²SCAN+rVV10 was off by 0.33 eV on average (98% of their mean size), and too low in each. On the same structures the error was 0.26 eV (77%) in HSE06-D3(BJ), 0.21 eV (62%) in rev-vdW-DF2, 0.19 eV (57%) in RPBE. An apparent activation energy of sticking is only a rough measure of the saddle's energy from the gas. RPBE has no dispersion term, so can put a state that dispersion binds, as it does a large adsorbed molecule, far too high. The methods' agreement is therefore also counted without it."], "members": [{"member": "that of growth on Si", "note": "Its own record lists a doubt.", "r²SCAN+rVV10": -2.31, "HSE06-D3(BJ)": -2.4, "rev-vdW-DF2": -2.0, "RPBE": -1.46}, {"member": "none", "note": "Its own record lists a doubt.", "r²SCAN+rVV10": -2.37, "HSE06-D3(BJ)": -2.41, "rev-vdW-DF2": -2.1, "RPBE": -1.58}], "agreement": {"margin": 0.03, "all methods but RPBE": {"on_each_member's_sign": {"agree": 2, "disagree": 0}, "on_each_pair's_order": {"agree": 0, "disagree": 0, "too_close_to_tell": 1}}, "all methods": {"on_each_member's_sign": {"agree": 2, "disagree": 0}, "on_each_pair's_order": {"agree": 0, "disagree": 0, "too_close_to_tell": 1}}, "HSE06-D3(BJ) against r²SCAN+rVV10": {"on_each_member's_sign": {"agree": 2, "disagree": 0}, "on_each_pair's_order": {"agree": 0, "disagree": 0, "too_close_to_tell": 1}, "mean_difference": -0.065, "mean_absolute_difference_as_percent_of_the_mean_size": 2.8, "mean_absolute_difference_in_changes_between_members_as_percent_of_their_mean_size": 83.3}, "rev-vdW-DF2 against r²SCAN+rVV10": {"on_each_member's_sign": {"agree": 2, "disagree": 0}, "on_each_pair's_order": {"agree": 1, "disagree": 0}, "mean_difference": 0.29, "mean_absolute_difference_as_percent_of_the_mean_size": 12.4, "mean_absolute_difference_in_changes_between_members_as_percent_of_their_mean_size": 66.7}, "RPBE against r²SCAN+rVV10": {"on_each_member's_sign": {"agree": 2, "disagree": 0}, "on_each_pair's_order": {"agree": 1, "disagree": 0}, "mean_difference": 0.82, "mean_absolute_difference_as_percent_of_the_mean_size": 35.0, "mean_absolute_difference_in_changes_between_members_as_percent_of_their_mean_size": 100.0}}}]}